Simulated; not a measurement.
{"material": "amorphous Sn₅₇Ga₃₃Zn₁₀ oxide", "nominal_atomic_percent": {"Ga": 12.07, "O": 63.44, "Sn": 20.84, "Zn": 3.66}, "how_its_cells_were_made": "The learned potential PET-MAD-S 1.6 cooled 6 melts of about 100 atoms (starting temperature 3200 to 3700 K) at 71 to 81 K/ps, with its pressure corrected to DFT's, to 45% of their starting temperature, and then to 300 K in a few ps. VASP, in r²SCAN+rVV10 without spin, then relaxed each glass's atoms and volume at 0 K. Springs kept the hot anions from pairing. So fast a quench leaves more disorder than a real glass has, and the composition may really crystallise or unmix.", "cell": "Number 2 of 6. One cell's values scatter about the glass's.", "atoms_in_the_cell": {"Ga": 12, "O": 63, "Sn": 21, "Zn": 3}, "structure": {"method": "A learned potential's quench, last relaxed in r²SCAN+rVV10 by our DFT code.", "cubic_cell_side_angstrom": 10.616, "positions_angstrom": {"Ga": [[10.1, 3.23, 0.87], [0.98, 0.6, 9.51], [7.51, 4.27, 0.08], [2.53, 1.97, 1.1], [7.0, 1.32, 0.04], [1.17, 7.87, 4.16], [9.56, 6.55, 0.92], [3.8, 9.92, 10.0], [2.83, 8.15, 6.88], [9.84, 0.91, 4.41], [5.38, 9.26, 7.59], [2.15, 6.99, 9.99]], "O": [[8.02, 10.34, 0.56], [0.76, 4.39, 8.43], [3.37, 8.22, 0.18], [6.24, 8.02, 8.7], [4.43, 2.56, 7.69], [10.59, 2.11, 10.0], [5.87, 8.62, 1.5], [8.21, 9.92, 3.25], [1.94, 9.13, 5.54], [9.45, 2.14, 6.91], [6.74, 2.92, 6.58], [9.28, 4.46, 10.09], [8.54, 4.69, 7.52], [5.96, 3.26, 10.33], [8.73, 2.41, 4.37], [9.95, 7.04, 7.78], [4.11, 9.23, 3.27], [2.13, 6.61, 5.6], [5.13, 5.98, 1.34], [1.0, 1.22, 4.93], [5.6, 10.46, 9.95], [9.54, 7.95, 2.07], [1.64, 1.64, 8.03], [10.39, 4.5, 5.62], [9.11, 10.33, 5.71], [7.88, 1.81, 9.02], [4.45, 3.2, 4.79], [2.06, 7.01, 8.14], [3.27, 1.19, 2.66], [4.6, 8.08, 6.37], [3.69, 3.62, 1.92], [3.09, 2.9, 10.22], [7.64, 7.36, 6.39], [1.04, 9.5, 3.12], [4.01, 4.88, 8.85], [5.13, 5.45, 6.43], [0.39, 7.21, 10.37], [2.57, 5.53, 0.42], [7.85, 5.65, 1.26], [3.62, 9.51, 8.2], [1.12, 2.98, 1.69], [7.11, 7.33, 3.58], [10.16, 7.48, 4.89], [6.23, 0.22, 7.1], [7.29, 5.12, 4.72], [4.71, 6.25, 3.89], [6.72, 5.35, 9.15], [6.13, 1.08, 1.81], [8.48, 9.55, 8.48], [8.48, 7.5, 10.04], [0.81, 9.85, 8.17], [8.3, 2.67, 0.95], [2.21, 6.92, 2.76], [3.5, 0.56, 5.68], [10.39, 5.08, 1.76], [2.08, 4.35, 3.96], [0.02, 9.94, 10.59], [2.34, 4.13, 6.5], [6.42, 3.61, 2.58], [6.48, 9.13, 5.0], [9.96, 1.05, 2.54], [5.87, 1.07, 4.24], [2.48, 0.4, 0.05]], "Sn": [[6.66, 5.55, 2.83], [5.14, 1.64, 6.04], [8.5, 8.52, 4.74], [4.33, 4.45, 0.19], [4.91, 2.4, 2.99], [2.6, 3.34, 8.34], [8.22, 0.57, 7.41], [1.71, 4.93, 2.15], [10.19, 8.61, 9.11], [0.73, 5.78, 6.91], [2.55, 10.5, 4.02], [6.15, 9.93, 3.13], [7.97, 6.62, 8.2], [6.93, 8.91, 10.36], [3.55, 5.02, 5.14], [9.66, 3.23, 8.58], [9.75, 9.87, 1.76], [5.7, 4.14, 7.91], [8.43, 3.84, 5.69], [5.97, 7.05, 5.34], [4.05, 7.59, 2.04]], "Zn": [[7.85, 2.12, 2.72], [1.71, 0.27, 6.7], [1.11, 3.13, 5.16]]}}, "density": {"method": "The volume that VASP's r²SCAN+rVV10 gave after the learned potential's quench.", "known_error": "It was 4% from the measured density (root mean square) in 45 oxide glasses and dense films.", "g_per_cm3": 6.29}, "thermal_conductivity": {"method": "Calculated by the harmonic theory of Allen and Feldman, in r²SCAN+rVV10 without spin, by our plane-wave PAW DFT code. That relaxed the cell's atoms again at its volume, to 0.003 eV/Å, and found its force constants by perturbation theory, at 500 eV and Γ. They were interpolated to 4×4×4 wavevectors, with the long-ranged forces of the Born charges. A mode's diffusivity sums its couplings to the others by the heat flux, and we gave that sum's delta function a Gaussian's standard deviation of 1.1 meV, which is four spacings of the lower half of the modes. The modes have Bose–Einstein statistics, and the structure is frozen at every temperature. Anharmonicity, the long free paths of sound waves, any electrons' heat and a film's interfaces are left out.", "known_error": "It usually reads low, and it failed its check on films. For about 55 bulk oxide glasses at room temperature, it gave a median 0.8 of the measured value, and 0.65 to 1.1 for eight in ten. About a quarter of those were measured as diffusivities, which we multiplied by our own heat capacities. For 19 oxide and nitride films the median was 0.8 too, but that range was 0.5 to 1.6, and it predicted the changes between one laboratory's films no better than assuming none. In–Zn and In–Ga–Zn oxides read 0.45 to 0.75, and no oxide of Hf or Zr could be checked. Other temperatures are nearly unchecked, and the cold values can be much lower still, as Si₃N₄'s was at 100 K.", "at_300_k_w_per_m_k": 0.874, "along_x_y_and_z_at_300_k_w_per_m_k": [0.834, 0.88, 0.907], "by_temperature_w_per_m_k": {"100 K": 0.463, "150 K": 0.626, "200 K": 0.739, "250 K": 0.818, "300 K": 0.874, "400 K": 0.943, "500 K": 0.981, "600 K": 1.0}}, "dielectric_response": {"method": "Perturbation theory in r²SCAN+rVV10 by our DFT code, on a shifted 2×2×2 mesh, with the ions' part from the harmonic modes at Γ. One soft mode can dominate that part in a cell.", "known_error": "These weren't themselves checked against measurements. In 356 oxide cells both constants were a median 2% above those of a method in VASP, whose static constant erred by about 25% against measured oxides. That one was 1.6 to 1.8 times too high for five of nine films with much La or Zr, and only 0.4 to 0.6 of the four highest measured constants, those of Nb₂O₅, SrTa₂O₆, LaLuO₃ and a bismuth borate.", "electronic_dielectric_constant": 4.17, "static_dielectric_constant": 14.6, "mean_born_charges_e": {"Ga": 3.14, "O": -2.08, "Sn": 4.11, "Zn": 2.25}}, "run_times": ["r²SCAN+rVV10 relaxation, perturbation theory with a field and Allen–Feldman sums in our DFT code (99 atoms): 728 s on 16 vCPUs (AMD EPYC)."]}